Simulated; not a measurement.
{"formula": "RbBr2F", "space_group": "P4/mmm", "property": "relaxed structure and formation energy", "method": {"name": "r²SCAN+rVV10", "program": "dft"}, "notes": ["A learned potential took the relaxation's first steps, and DFT finished it. No distortion of lower symmetry was looked for, except any that an order of spins or orbitals brings, so the crystal may be unstable against one.", "The hull is built from a list of measured and predicted phases of these elements, in the same method. Most of those were relaxed by a learned potential and then loosely by DFT, which in a few left the potential's cell as it was.", "The formation energy is relative to bcc Rb, solid Br₂ and F₂ molecules.", "Our list of phases has no other structure of this formula, so none was compared.", "The gap of a halide in r²SCAN+rVV10 is typically 25 to 35% too narrow, by our tests."], "structure": {"cell": {"a": 3.97, "c": 7.303}, "sites": [["Rb", "1a", 0, 0, 0], ["Br", "2h", 0.5, 0.5, 0.3385], ["F", "1c", 0.5, 0.5, 0]], "relaxed_in": "r²SCAN+rVV10", "before_relaxation": {"source": "a calculated one, made by putting other elements into a structure from the Materials Project or the Crystallography Open Database and relaxing it with the learned potential PET-OMat", "space_group": "P4/mmm", "cell": {"a": 4.145, "c": 7.368}, "sites": [["Rb", "1a", 0, 0, 0], ["Br", "2h", 0.5, 0.5, 0.3383], ["F", "1c", 0.5, 0.5, 0]]}}, "values": {"formation_energy_eV_per_atom": -1.482, "energy_above_hull_meV_per_atom": 5, "cohesive_energy_eV_per_atom": 2.65, "band_gap_eV": 1.79, "gap_is_direct": false, "least_direct_gap_eV": 1.92, "density_g_per_cm3": 3.81, "volume_Å3_per_atom": 28.78, "magnetic_order": "none", "dimensions_of_bonding": 3, "is_polar": false, "nearest_neighbours_Å": {"Br–Br": 2.36, "Br–F": 2.47, "Rb–F": 2.81}, "neighbours": {"Rb": "4 F at 2.81 Å and 8 Br at 3.74 Å", "Br": "1 Br at 2.36 Å, 1 F at 2.47 Å (Br–Br–F 180°) and 4 Rb at 3.74 Å", "F": "2 Br at 2.47 Å (180° apart) and 4 Rb at 2.81 Å"}, "shortest_distances_of_other_pairs_Å": {"Rb–Rb": 3.97}, "lowest_mixture_of_other_formulas": [{"formula": "RbBrF", "space_group": "I4/mmm", "share_of_atoms": 0.75, "formation_energy_eV_per_atom": -1.982, "structure_is_by_analogy": true}, {"formula": "Br2", "share_of_atoms": 0.25}], "energy_above_that_mixture_meV_per_atom": 5}, "notes_on_the_results": {"notes": ["The relaxed crystal is itself among the listed phases, one built by analogy with a form of CsBr₂F.", "No moments survive from a start with parallel spins.", "The band gap is indirect, from R to Z. The least direct gap lies at Z."], "on_the_method": {"known_error": "On compounds with a large volume per atom in our tests, it missed measured formation enthalpies by 0.06 eV per atom and volumes by 1.7% on average. Its competing phases and elements may have used any of our builds. Put on one zero, their energies agreed within 0.13 meV per atom in nine of ten, but about one magnetic run in fifty ended in another state."}}, "run_times": {"relaxation_and_ground_state": ["r²SCAN+rVV10 single point, 2 runs (4 atoms): 4 s (72 k-points, spin-polarised) and 5 s (384 k-points) on 4 vCPUs (AMD EPYC).", "r²SCAN+rVV10 relaxation (4 atoms, 72 k-points, 6 steps): 7 s on 4 vCPUs (AMD EPYC).", "r²SCAN+rVV10 single point with band energies, 3 runs (4 atoms, 72 k-points): from 3 s (bands at 18 k-points) to 6 s (bands at 72 k-points) on 4 vCPUs (AMD EPYC), summing to 13 s.", "Together these used 1.9 vCPU-minutes."]}}